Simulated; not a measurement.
{"step": "Ti(NH)F2* + H* → Ti(NH)F* + HF*", "face": "TiN(100)", "about": "Part of a network of reactions for the thermal atomic layer deposition of TiN on itself. The slab was cut from the crystal at rev-vdW-DF2's lattice (a = 4.230 Å), and is 6.4 Å thick, with its lowest 50% of atoms held and N and Ti outermost. In rev-vdW-DF2 it had the lowest surface energy of 6 endings with the film's own formula, of 6 low-index faces that aren't polar, each in its smallest cell. In rev-vdW-DF2's tests of this slab with Cl, CO and an adatom, a finer k-mesh than the energies' moved an energy of adsorption by up to 0.03 eV (1.4%), a wider cell (where the site was the same) by 0.010 eV (0.5%), and more held layers by 0.12 eV (6.2%), where the percentages are of those energies' mean size. Its low work function can bring the program's warning of density in the vacuum, but 7.5 Å more vacuum moved the energies of NH₃, NH₂ and Br by under 0.001 eV (0.1% of their binding). Vibrations are taken on a rigid slab, so by the reduced mass the stretch of a bond to one of its N, other than H's, can be a quarter or more too low.", "method": "Plane-wave PAW DFT in our DFT code. rev-vdW-DF2 made the structures and vibrations, from starts that learned potentials proposed, and r²SCAN+rVV10, optB88-vdW and RPBE are single points on those structures. optB88-vdW is close kin to rev-vdW-DF2, so their agreement shows little, and RPBE has no dispersion, so it binds large fragments too weakly. A star marks what is adsorbed. Each fragment is alone in its cell on a clean face, where a film that grows is crowded and rough. Energies are electronic, with no zero-point energy unless they say so. The slab is Ti48N48, with its lowest 48 atoms held, in a cell of 1.07 nm² by 22.5 Å, with a dipole correction. Its k-mesh is 2×2 shifted for structures and 3×3 for energies, which are extrapolated from a Gaussian smearing of 0.2 eV. Each energy had a search for lower electronic states. rev-vdW-DF2's also tested for a magnet, and the other methods have spin only where it found one. Wavenumbers are with the slab held still, so by the reduced mass the stretch of a bond to one of its atoms is too low, by up to about half where that atom is much the lighter. Reactants and products are each at their lowest found, and apart, from runs that aren't among those timed here. Atoms count as bonded within 1.22 times the sum of their covalent radii plus 0.1 Å, and hollows of different stacking aren't told apart.", "search": "The learned potential PET-MAD began 18 scans and 40 guesses with the bonds half made, and refined the lowest, which it also tried at 24 other places. Another learned potential climbed from 32 copies of the lowest tops. DFT tried 2 of the lowest paths, and a lower one may exist. Moves between sites and conformers are taken to be faster than the step. One calculator jumped between all these structures, which is the likely cause of any warning on its trajectory's energy.", "known_errors": ["Against 15 barriers of small molecules on Ru, Rh, Ir and NiAl, derived from measurements (three are those of functionals that match molecular beams, one of them RPBE), the mean absolute error was 0.41 eV (46% of the mean size) in rev-vdW-DF2, 0.50 (55%) in r²SCAN+rVV10, 0.35 (39%) in optB88-vdW and 0.16 (18%) in RPBE. On average rev-vdW-DF2 put the 7 from the gas 0.56 eV (77%) too low, the 5 splittings on the surface 0.29 eV (31%) too low and the 3 recombinations 0.28 eV (22%) too high. In rev-vdW-DF2, 29 differences between them of over 0.2 eV (0.87 on average) were 58% off, and 86% had the right sign. So rev-vdW-DF2 missed our pass mark (0.2 eV and 25%, with differences under 50% off and 85% right in sign). RPBE met it. Trends between faces are barely tested. No measured case had a halogen, a precursor or a large ligand, or was on Mo or a silicide.", "In all 26 whole reactions that were checked against tabulated enthalpies (of metal halides, carbonyls and RuO₄), all four methods put the way from the gaseous precursor to the film too far uphill, by a mean 1.6 to 1.9 eV a molecule (47% to 57% of the mean size). Their spread doesn't show this error, and how it's shared among the steps is unknown.", "A random 162 steps were searched again on PET-MAD alone, about three times as hard and from another seed. In rev-vdW-DF2 its top was over 0.1 eV lower (about 14% of a typical barrier) in 24, and that much higher in 11. Only 10 of the lower ones were converged saddles that lead to the products, and those were at most 0.5 eV lower.", "As a test of the program alone, VASP made r²SCAN+rVV10 single points on the same structures for 1099 steps of smaller fragments without spin. Its barriers differed from our DFT code's by a mean 0.004 eV (0.6% of their mean size), and by at most 0.03."], "outcome": "The top is a saddle that was converged on DFT's forces, with a negative curvature along its mode. DFT relaxations from its two sides gave the structures before and after it. Those could stop at 0.05 eV/Å, so either may be a shelf and no true minimum.", "top_above_the_reactants_eV": {"rev-vdW-DF2": 1.88, "r²SCAN+rVV10": 2.0, "optB88-vdW": 1.98, "RPBE": 1.95, "range": "0.12 eV, 6% of their mean size (0.12 eV without RPBE)"}, "rates": {"about": "By transition-state theory, at kT/h over the highest in free energy of the top and the two sides, with no tunnelling, diffusion or count of equivalent paths. Where two fragments meet, a constant is per site, and is to be multiplied by both coverages. The adsorbate's atoms vibrate harmonically on a rigid slab, with imaginary modes and those under 50 cm⁻¹ raised to that, which understates the entropy of what is loosely bound.", "°C": [200, 300, 400], "forward": {"rev-vdW-DF2_zero_point_change_to_the_top_eV": 0.08, "rev-vdW-DF2_prefactor_over_the_top_at_300_°C_per_s": "6.5e+12", "log10_rate_constant_per_s": {"rev-vdW-DF2": [-8.1, -4.4, -1.9], "r²SCAN+rVV10": [-9.4, -5.5, -2.8], "optB88-vdW": [-9.2, -5.4, -2.7], "RPBE": [-8.8, -5.0, -2.4], "range": [1.3, 1.1, 0.9], "range_without_RPBE": [1.3, 1.1, 0.9]}}}, "in_rev-vdW-DF2": {"apart": {"Ti(NH)F2*": "Ti to 1 N and 4 Ti; F to 1 Ti; N to 1 Ti", "H*": "H to 1 Ti", "Ti(NH)F*": "Ti to 1 N and 4 Ti; F to 1 Ti; N to 1 Ti"}, "along_the_path": {"before": {"eV_against_the_top_on_the_structures_mesh": -1.51, "parting_Ti1–F2_Å": 1.92, "forming_F2–H6_Å": 2.25, "bonded": "Ti to 1 N and 4 Ti; F to 1 Ti (×2); N to 1 Ti; H to 1 N"}, "top": {"eV_against_the_top_on_the_structures_mesh": 0.0, "parting_Ti1–F2_Å": 3.07, "forming_F2–H6_Å": 0.99, "bonded": "Ti to 1 N and 4 Ti; F to 1 Ti; N to 1 Ti"}, "after": {"eV_against_the_top_on_the_structures_mesh": -0.16, "parting_Ti1–F2_Å": 4.15, "forming_F2–H6_Å": 1.01, "bonded": "Ti to 1 N and 4 Ti; F to 1 Ti (×2); N to 1 Ti"}}, "at_the_top": {"bonds_to_the_slab_Å": {"Ti1–N(s)": [1.89], "Ti1–Ti(s)": [2.85, 2.94, 2.94, 3.03], "F3–Ti(s)": [2.17], "N4–Ti(s)": [2.1]}, "own_bonds_Å": {"Ti1–F3": 1.96, "Ti1–N4": 1.84, "N4–H5": 1.02, "F2–H6": 0.99}, "bader_charge_e": -0.36, "bader_charges_e": {"Ti1": 1.53, "F2": -0.78, "F3": -0.76, "N4": -1.36, "H5": 0.35, "H6": 0.66}, "work_function_eV": {"clean": 3.17, "with_it": 3.79}, "d_band_centre_of_the_bonded_atoms_when_clean_eV": 0.79, "moment_of_the_cell_μB": 0.65, "largest_move_of_a_slab_atom_Å": 0.25, "wavenumbers_cm-1": "82i 57 85 141 153 154 184 232 283 371 490 498 601 728 796 869 2768 3437", "structure_Å": "Ti1 0.00 0.00 1.88; F2 0.93 2.85 2.53; F3 1.93 0.23 2.10; N4 -1.77 -0.43 2.14; H5 -2.54 -0.71 2.75; H6 1.34 2.62 1.66; Ti(s) -0.47 2.10 -0.12; Ti(s) 2.19 0.33 -0.06; Ti(s) -2.15 -0.50 0.08; Ti(s) 0.42 -2.24 -0.12; N(s) 0.00 -0.06 -0.01"}}, "notes": ["HF* has no energy, as it relaxed to F* + H*."], "doubts": ["Some of these results are doubtful; see the notes after them."], "notes_on_the_results": {"doubts": ["No minimum was found for HF on this face, so the barrier leaves out the products. With HF as a gas they lie 2.26 eV above the reactants in rev-vdW-DF2, and 0.38 eV above this top, so freeing it takes at least that much more."]}, "run_times": ["a search for a fragment's poses with the learned potential PET-MAD (101 atoms): 326 s on 16 vCPUs (AMD EPYC).", "a search for a step's saddles with the learned potential PET-MAD (102 atoms): 984 s on 16 vCPUs (Intel Xeon).", "rev-vdW-DF2 search for a saddle and its ends in our DFT code, with the learned potential PET-MAD choosing the steps (102 atoms): 2,202 s on 16 vCPUs (AMD EPYC).", "rev-vdW-DF2 relaxation of a slab in our DFT code (96 atoms): 72 s on 16 vCPUs (Intel Xeon).", "rev-vdW-DF2 single point on a slab in our DFT code, with a search for lower electronic states, 2 runs (96 atoms): 50 to 317 s each on 16 vCPUs (AMD EPYC, Intel Xeon).", "r²SCAN+rVV10 single point on a slab in our DFT code, with a search for lower electronic states (96 atoms): 131 s on 16 vCPUs (AMD EPYC).", "optB88-vdW single point on a slab in our DFT code, with a search for lower electronic states (96 atoms): 105 s on 16 vCPUs (Intel Xeon).", "RPBE single point on a slab in our DFT code, with a search for lower electronic states (96 atoms): 47 s on 16 vCPUs (Intel Xeon).", "searches for saddles and their ends with a learned potential, and not DFT (102 atoms): 31 s on one shared H100.", "rev-vdW-DF2 single point on a slab in our DFT code, with a search for lower electronic states (102 atoms): 319 s on 32 vCPUs (AMD EPYC).", "r²SCAN+rVV10 single point on a slab in our DFT code, with a search for lower electronic states (102 atoms): 412 s on 32 vCPUs (Intel Xeon).", "optB88-vdW single point on a slab in our DFT code, with a search for lower electronic states (102 atoms): 208 s on 32 vCPUs (AMD EPYC).", "RPBE single point on a slab in our DFT code, with a search for lower electronic states (102 atoms): 440 s on 32 vCPUs (Intel Xeon).", "rev-vdW-DF2 force constants of an adsorbate by finite differences in our DFT code (102 atoms): 869 s on 16 vCPUs (AMD EPYC)."]}